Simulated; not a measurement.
{"formula": "La2Si2O7", "space_group": "P1", "property": "point defect", "of": {"defect": "C on O's site", "site": ["O", "1a", 0.5556, 0.6257, 0.107]}, "method": {"name": "r²SCAN supercell at one k-point, searched from several starting structures in PBEsol, relaxed in VASP, given its energies by single points in our DFT code, corrected for its size, and set against HSE06's band edges", "program": "VASP 6.6.1 for the supercells' structures, with our DFT code for their energies, our DFT code for the band edges and the permittivity, and pydefect 0.10.1 for the correction", "known_error": "Twenty-four acceptors' levels were 0.26 eV from measured ones on average, and mostly too deep; formation energies were 0.5 eV off for Schottky and Frenkel pairs, nearly all in halides, and a like calculation of neutral oxygen vacancies was 0.8 eV off. All those tests but the oxygen vacancies' had VASP's energies for the supercells, and not our DFT code's. The cells weren't relaxed again in our DFT code, which would usually change the energies only slightly. A capture's relaxation and emission peak are more sensitive to that."}, "notes": ["Charges from +4 to −2 were calculated, in a supercell of 66 atoms whose images lie 9.6 Å apart. There, at one mean-value k-point, away from Γ, VASP relaxed 27 defect structures with PBEsol, and then, with r²SCAN, the best at each charge that the defect held. A relaxation stops, often at its first step in the second functional, once it is predicted to gain under 4 meV more in the first or 8 meV in the second, and that gain is counted. One that runs out of steps may have up to 50 meV left. The size correction (after Kumagai and Oba) uses a static permittivity of 11.5 to 14.9 by axis. Of three sites it is on the one that is lowest at a charge of −2, by 1.18 and 1.96 eV in PBEsol. Its other charges were started only there, and on another site its levels may differ. Of the 14 sites that O has, only three were calculated.", "The remaining notes are on the crystal's structure and ground state.", "The gap in r²SCAN is typically 20 to 30% too narrow, by our tests."], "caution": "Some of these results are doubtful; see the notes after them.", "values": {"host_band_gap_eV": 6.16, "stable_charges": null, "transition_levels": [{"charges": "+4/+2", "above_valence_band_eV": 1.33, "below_conduction_band_eV": 4.83}, {"charges": "+2/+1", "above_valence_band_eV": 2.73, "below_conduction_band_eV": 3.43}, {"charges": "+1/0", "above_valence_band_eV": null, "below_conduction_band_eV": null}, {"charges": "0/-1", "above_valence_band_eV": null, "below_conduction_band_eV": null}, {"charges": "-1/-2", "above_valence_band_eV": 3.83, "below_conduction_band_eV": 2.33}], "formation_energy_with_fermi_level_at_valence_band_top_eV": {"+4": -5.04, "+3": -3.21, "+2": -2.37, "+1": 0.36, "0": null, "-1": 6.86, "-2": 10.69}, "formation_energy_with_fermi_level_in_mid_gap_eV": null, "growth_for_these_energies": {"favours_the_defect": "most", "chemical_potentials_from_elements_at_0_K_eV": {"C": 0.0, "O": -4.38}, "in_equilibrium_with": ["elemental C", "solid La₂SiO₅ from the Materials Project", "solid SiC from the Materials Project"]}, "unpaired_electrons": {"+4": 0, "+2": 0, "+1": 1, "0": 0, "-1": 1, "-2": 0}}, "structure": {"cell": {"a": 6.768, "b": 6.952, "c": 6.988, "alpha": 63.68, "beta": 88.03, "gamma": 88.82}, "sites": [["La", "1a", 0, 0, 0], ["La", "1a", 0.0624, 0.5271, 0.481], ["La", "1a", 0.3081, 0.003, 0.4921], ["La", "1a", 0.5745, 0.4412, 0.8538], ["Si", "1a", 0.1111, 0.4818, 0.9661], ["Si", "1a", 0.4614, 0.8725, 0.0539], ["Si", "1a", 0.5766, 0.4371, 0.3561], ["Si", "1a", 0.8082, 0.0183, 0.497], ["O", "1a", 0.0267, 0.6077, 0.0987], ["O", "1a", 0.2397, 0.6227, 0.7421], ["O", "1a", 0.2565, 0.2794, 0.0967], ["O", "1a", 0.3138, 0.9631, 0.857], ["O", "1a", 0.3205, 0.8202, 0.2652], ["O", "1a", 0.3667, 0.3552, 0.4779], ["O", "1a", 0.5556, 0.6257, 0.107], ["O", "1a", 0.6385, 0.0407, 0.01], ["O", "1a", 0.6437, 0.8488, 0.6441], ["O", "1a", 0.6755, 0.2317, 0.3233], ["O", "1a", 0.7085, 0.5079, 0.4982], ["O", "1a", 0.9316, 0.3906, 0.874], ["O", "1a", 0.9541, 0.9165, 0.3747], ["O", "1a", 0.9636, 0.1155, 0.6073]], "relaxed_in": "r²SCAN", "starting_structure": "a guess, made by putting other elements into another crystal's structure, and relaxing or resizing it with learned potentials"}, "ground_state": {"method": "r²SCAN", "program": "our DFT code", "energy_above_hull_meV_per_atom": 18, "magnetic_order": "none"}, "notes_on_the_results": {"notes": ["Aligned by the mean electrostatic potential, HSE06's valence-band top lies 0.78 eV below r²SCAN's, and its conduction-band bottom 0.36 eV above r²SCAN's, whose gap is 5.02 eV with the supercell's settings. Unless it is said below, a deep level stays put while those edges move, so its depth changes by that edge's shift.", "The formation energies and levels are from single points in our DFT code with r²SCAN, at the same k-point, on the structures that VASP relaxed: the perfect cell's and the defect's at charges of +4, +3, +2, +1, 0, −1 and −2. The elements' energies are our DFT code's too, as the chemical potentials are. The structures, the spins, the orbitals that decide which states count and the relaxation that follows a capture are VASP's. So are r²SCAN's own gap and band edges above.", "The level (+4/+2) takes more than one electron at once (negative U), and there the charge +3 lies 0.50 eV higher.", "At a charge of −2, it has 2 Si at 1.76 Å and 1 La at 2.44 Å, where O had 2 Si at 1.66 to 1.70 Å and 1 La at 2.60 Å, and lies 0.4 Å off the site. At a charge of −1, with one unpaired electron and 71% of the atoms' spin on one C, it has 2 Si at 1.78 Å and 1 La at 2.51 Å, where O had 2 Si at 1.66 to 1.70 Å and 1 La at 2.60 Å. At a charge of +1, with one unpaired electron and 56% of the atoms' spin on one C, it has 1 O at 1.38 Å and 2 Si at 1.84 Å, where O had 2 Si at 1.66 to 1.70 Å, and lies 0.8 Å off the site, and one Si atom has moved 1.1 Å off its site. At a charge of +2, it has 1 O at 1.27 Å, where O had 2 Si at 1.66 to 1.70 Å (of which 2 Si are now 1.91 Å away), and lies 0.9 Å off the site, and one Si atom has moved 1.1 Å off its site. At a charge of +4, it has 1 O at 1.14 Å, where O had 2 Si at 1.66 to 1.70 Å (of which 2 Si are now 2.11 to 2.93 Å away), and lies 1.1 Å off the site, and one Si atom has moved 1.9 Å away from the defect's site.", "Much of the conduction-band bottom lies on La, whose 4f levels r²SCAN misplaces, so the defect's levels are less sure than usual.", "The closed shell at a charge of 0 came out unstable beside a stable open one, from whose structure it wasn't started. So a lower form or spin of it may have been missed, and its energy and levels aren't settled. That charge may be the lowest in mid-gap, so the energy there isn't settled.", "These numbers aren't settled, and are only for information. With the Fermi level at the valence-band top, the formation energy came out at 4.26 eV at a charge of 0. Counted from the valence-band top, the runs put the level (+1/−1) at 3.25 eV.", "O₂ is taken as no richer than at 1000 K and 1 bar, and all else is at 0 K. With the Fermi level less than 1.26 eV above the valence-band top, or less than 0.82 eV below the conduction-band bottom, its energy is below zero, so it would form until it had pushed the Fermi level back.", "The size correction reaches 2.2 eV, so the energy at a charge of +4 is less sure. Its structure at a charge of 0 isn't described here, and may differ by bonds that are broken or made. No charge more positive than +4 was calculated, though it may reach one, so a level may be missing, and the formation energy too high. Only the nearest neighbours are listed, so longer bonds may be left out. HSE06 often makes so wide a gap too narrow, by a few tenths of an eV or, in the widest, by over 2 eV, so levels may lie further from one edge or both than is given, and one just inside the true gap may be missed. The edges' error also passes into the formation energies of charged states, and of those with a shallow or localised carrier.", "With two or more holes, this defect may have a lower structure than the search found, since the atoms around it can then bond or move in more ways than were tried. So the values that this is likeliest to change aren't given, and the others are for the structures that were found.", "The remaining notes are on the crystal's structure and ground state.", "The crystal lies 18 meV per atom above another structure of this formula, in space group P4_1."]}, "run_times": {"this_property": ["Our DFT code, r²SCAN single point (22 atoms, 36 k-points): 34 s on 4 vCPUs (Intel Xeon).", "Our DFT code, HSE06 single point with band energies (22 atoms, 3×3×3 k-mesh, bands at 2 k-points): 97 s on 16 vCPUs (AMD EPYC).", "Our DFT code, r²SCAN single point with band energies (22 atoms, 72 k-points, bands at 4 k-points): 18 s on 16 vCPUs (Intel Xeon).", "Our DFT code, r²SCAN DFPT Γ-point phonons, permittivity and Born charges with their ground state (22 atoms, 36 k-points, further k-points of its own for the field's response): 75 s on 16 vCPUs (AMD EPYC).", "pydefect, finite-size charge corrections, 31 runs: 2 to 4 s each on 4 vCPUs, summing to 73 s.", "Our DFT code, r²SCAN single point, 8 runs (66 atoms, 1 k-point): from 16 s (charged cell) to 83 s (spin-polarised, charged cell) on 4 vCPUs (Intel Xeon), summing to 5.8 min.", "Its runs, timed or not, include those on the perfect crystal, and any on an element, but not those behind its hull of competing phases."]}}